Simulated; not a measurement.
{"step": "CH3CH* + O* → CH3C* + OH*", "face": "Mo(111)", "about": "Part of a network of reactions for the thermal atomic layer deposition of Mo on itself. The slab was cut from the crystal at rev-vdW-DF2's lattice (a = 3.149 Å), and is 9.7 Å thick, with its lowest 50% of atoms held. In rev-vdW-DF2 its surface energy is 8% above that of the lowest face that was tried, (110). In rev-vdW-DF2's tests of this slab with Cl, CO and an adatom, a finer k-mesh than the energies' moved an energy of adsorption by up to 0.03 eV (1.5%), a wider cell (where the site was the same) by 0.010 eV (0.6%), and more held layers by 0.06 eV (3.7%), where the percentages are of those energies' mean size.", "method": "Plane-wave PAW DFT in our DFT code. rev-vdW-DF2 made the structures and vibrations, from starts that learned potentials proposed, and r²SCAN+rVV10, optB88-vdW and RPBE are single points on those structures. optB88-vdW is close kin to rev-vdW-DF2, so their agreement shows little, and RPBE has no dispersion, so it binds large fragments too weakly. A star marks what is adsorbed. Each fragment is alone in its cell on a clean face, where a film that grows is crowded and rough. Energies are electronic, with no zero-point energy unless they say so. The slab is Mo84, with its lowest 42 atoms held, in a cell of 1.20 nm² by 25 Å, with a dipole correction. Its k-mesh is 2×2 shifted for structures and 3×3 shifted for energies, which are extrapolated from a Gaussian smearing of 0.2 eV. Each energy had a search for lower electronic states. rev-vdW-DF2's also tested for a magnet, and the other methods have spin only where it found one. Wavenumbers are with the slab held still, so by the reduced mass the stretch of a bond to one of its atoms is too low, by up to about half where that atom is much the lighter. Reactants and products are each at their lowest found, and apart, from runs that aren't among those timed here. Atoms count as bonded within 1.22 times the sum of their covalent radii plus 0.1 Å, and hollows of different stacking aren't told apart.", "search": "The learned potential PET-MAD began 18 scans and 40 guesses with the bonds half made, and refined the lowest, which it also tried at 24 other places. Another learned potential climbed from 32 copies of the lowest tops. DFT tried 2 of the lowest paths, and a lower one may exist. Moves between sites and conformers are taken to be faster than the step. One calculator jumped between all these structures, which is the likely cause of any warning on its trajectory's energy.", "known_errors": ["Against 15 barriers of small molecules on Ru, Rh, Ir and NiAl, derived from measurements (three are those of functionals that match molecular beams, one of them RPBE), the mean absolute error was 0.41 eV (46% of the mean size) in rev-vdW-DF2, 0.50 (55%) in r²SCAN+rVV10, 0.35 (39%) in optB88-vdW and 0.16 (18%) in RPBE. On average rev-vdW-DF2 put the 7 from the gas 0.56 eV (77%) too low, the 5 splittings on the surface 0.29 eV (31%) too low and the 3 recombinations 0.28 eV (22%) too high. In rev-vdW-DF2, 29 differences between them of over 0.2 eV (0.87 on average) were 58% off, and 86% had the right sign. So rev-vdW-DF2 missed our pass mark (0.2 eV and 25%, with differences under 50% off and 85% right in sign). RPBE met it. Trends between faces are barely tested. No measured case had a halogen, a precursor or a large ligand, or was on Mo or a silicide.", "A random 162 steps were searched again on PET-MAD alone, about three times as hard and from another seed. In rev-vdW-DF2 its top was over 0.1 eV lower (about 14% of a typical barrier) in 24, and that much higher in 11. Only 10 of the lower ones were converged saddles that lead to the products, and those were at most 0.5 eV lower.", "As a test of the program alone, VASP made r²SCAN+rVV10 single points on the same structures for 1099 steps of smaller fragments without spin. Its barriers differed from our DFT code's by a mean 0.004 eV (0.6% of their mean size), and by at most 0.03."], "outcome": "The top is a saddle that was converged on DFT's forces, with a negative curvature along its mode. DFT relaxations from its two sides gave the structures before and after it. Those could stop at 0.05 eV/Å, so either may be a shelf and no true minimum.", "top_above_the_reactants_eV": {"rev-vdW-DF2": 0.73, "r²SCAN+rVV10": 0.74, "optB88-vdW": 0.87, "RPBE": 0.82, "range": "0.14 eV, 18% of their mean size (0.14 eV without RPBE)"}, "reaction_energy_eV": {"rev-vdW-DF2": 0.0, "r²SCAN+rVV10": -0.06, "optB88-vdW": 0.08, "RPBE": 0.0, "range": "0.14 eV, of values near zero (0.14 eV without RPBE)", "signs": "differ"}, "rates": {"about": "By transition-state theory, at kT/h over the highest in free energy of the top and the two sides, with no tunnelling, diffusion or count of equivalent paths. Where two fragments meet, a constant is per site, and is to be multiplied by both coverages. The adsorbate's atoms vibrate harmonically on a rigid slab, with imaginary modes and those under 50 cm⁻¹ raised to that, which understates the entropy of what is loosely bound.", "°C": [200, 300, 400], "forward": {"rev-vdW-DF2_zero_point_change_to_the_top_eV": -0.12, "rev-vdW-DF2_prefactor_over_the_top_at_300_°C_per_s": "1.4e+12", "log10_rate_constant_per_s": {"rev-vdW-DF2": [5.6, 6.8, 7.6], "r²SCAN+rVV10": [5.6, 6.7, 7.6], "optB88-vdW": [4.2, 5.6, 6.6], "RPBE": [4.6, 6.0, 6.9], "range": [1.4, 1.2, 1.0], "range_without_RPBE": [1.4, 1.2, 1.0]}}, "backward": {"rev-vdW-DF2_zero_point_change_to_the_top_eV": -0.13, "rev-vdW-DF2_prefactor_over_the_top_at_300_°C_per_s": "3.4e+12", "log10_rate_constant_per_s": {"rev-vdW-DF2": [6.1, 7.3, 8.1], "r²SCAN+rVV10": [5.4, 6.7, 7.6], "optB88-vdW": [5.6, 6.8, 7.7], "RPBE": [5.2, 6.5, 7.4], "range": [0.9, 0.8, 0.7], "range_without_RPBE": [0.7, 0.6, 0.5]}}}, "in_rev-vdW-DF2": {"apart": {"CH3CH*": "C to 3 Mo", "O*": "O to 4 Mo", "CH3C*": "C to 4 Mo; C to 1 Mo", "OH*": "O to 2 Mo"}, "along_the_path": {"before": {"eV_against_the_top_on_the_structures_mesh": -0.59, "parting_C1–H2_Å": 1.11, "forming_H2–O7_Å": 2.35, "bonded": "C to 3 Mo; C to 1 Mo; H to 1 Mo; O to 2 Mo"}, "top": {"eV_against_the_top_on_the_structures_mesh": 0.0, "parting_C1–H2_Å": 1.39, "forming_H2–O7_Å": 1.3, "bonded": "C to 4 Mo; C to 1 Mo; H to 1 Mo; O to 2 Mo"}, "after": {"eV_against_the_top_on_the_structures_mesh": -0.72, "parting_C1–H2_Å": 3.18, "forming_H2–O7_Å": 0.97, "bonded": "C to 4 Mo; C to 1 Mo; H to 1 Mo; O to 2 Mo"}}, "at_the_top": {"bonds_to_the_slab_Å": {"C1–Mo(s)": [2.18, 2.27, 2.3, 2.31], "C3–Mo(s)": [2.56], "H4–Mo(s)": [2.14], "O7–Mo(s)": [2.03, 2.07]}, "own_bonds_Å": {"C1–H2": 1.39, "C1–C3": 1.54, "C3–H4": 1.14, "C3–H5": 1.1, "C3–H6": 1.1}, "bader_charge_e": -1.74, "bader_charges_e": {"C1": -0.99, "H2": 0.36, "C3": -0.04, "H4": -0.06, "H5": 0.04, "H6": 0.03, "O7": -1.09}, "work_function_eV": {"clean": 4.27, "with_it": 4.12}, "d_band_centre_of_the_bonded_atoms_when_clean_eV": -0.16, "largest_move_of_a_slab_atom_Å": 0.13, "wavenumbers_cm-1": "1398i 134 164 219 283 285 300 385 508 560 866 929 956 1020 1237 1337 1367 1460 2515 2931 2984", "structure_Å": "C1 0.00 0.00 0.64; H2 -0.26 -1.35 0.88; C3 -0.44 0.47 2.04; H4 -0.98 1.47 2.10; H5 0.44 0.66 2.67; H6 -1.10 -0.25 2.55; O7 -0.60 -2.57 1.13; Mo(s) -0.67 -0.74 -1.44; Mo(s) 1.14 1.28 -0.71; Mo(s) -1.53 1.63 0.04; Mo(s) 1.85 -1.15 0.03; Mo(s) 0.21 -3.28 -0.64; Mo(s) -2.32 -2.67 0.06"}}, "run_times": ["a search for a fragment's poses with the learned potential PET-MAD (90 atoms): 151 s on 16 vCPUs (AMD EPYC).", "a search for a step's saddles with the learned potential PET-MAD (91 atoms): 1,570 s on 16 vCPUs (AMD EPYC).", "rev-vdW-DF2 search for a saddle and its ends in our DFT code, with the learned potential PET-MAD choosing the steps (91 atoms): 1,640 s on 16 vCPUs (AMD EPYC).", "rev-vdW-DF2 relaxation of a slab in our DFT code (84 atoms): 71 s on 16 vCPUs (Intel Xeon).", "rev-vdW-DF2 single point on a slab in our DFT code, with a search for lower electronic states, 3 runs (84 to 91 atoms): 55 to 929 s each on 16 vCPUs (AMD EPYC, Intel Xeon).", "r²SCAN+rVV10 single point on a slab in our DFT code, with a search for lower electronic states, 2 runs (84 to 91 atoms): 183 to 479 s each on 16 vCPUs (AMD EPYC, Intel Xeon).", "optB88-vdW single point on a slab in our DFT code, with a search for lower electronic states, 2 runs (84 to 91 atoms): 75 to 81 s each on 16 vCPUs (AMD EPYC, Intel Xeon).", "RPBE single point on a slab in our DFT code, with a search for lower electronic states, 2 runs (84 to 91 atoms): 74 to 168 s each on 16 vCPUs (AMD EPYC, Intel Xeon).", "searches for saddles and their ends with a learned potential, and not DFT (91 atoms): 14 s on one shared H100.", "rev-vdW-DF2 force constants of an adsorbate by finite differences in our DFT code, 2 runs (91 atoms): 400 to 423 s each on 16 vCPUs (AMD EPYC)."]}